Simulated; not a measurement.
{"formula": "Cs2Ba2(CO3)3", "space_group": "I2_13", "property": "effective masses", "method": {"name": "r²SCAN without spin–orbit coupling or phonons, as the bare bands' conductivity masses, averaged over each edge's carriers at 300 K", "program": "The DFT code and BoltzTraP2 26.3.1", "known_error": "We have no test on bands as narrow as its holes', whose masses depend strongly on the functional, and whose real carriers often hop as small polarons, while in our tests the electrons' masses of 12 semiconductors were 8% off HSE06's."}, "notes": ["The distance to the next band is the least at one k-point, among the states within 0.1 eV of the edge.", "Coordinates of k are in the reciprocal axes of the conventional cell.", "The remaining notes are on the crystal's structure and ground state.", "The gap in r²SCAN is typically 20 to 30% too narrow, by our tests."], "caution": "Some of these results are doubtful; see the notes after them.", "values": {"electron_mass_mₑ": 1.5, "electron_density_of_states_mass_mₑ": 2.9, "effective_density_of_conduction_states_at_300_K_per_cm3": 1.3e+20, "conduction_bottom_at": "near k = (0.93, 0, 0)", "distance_to_the_next_conduction_band_eV": 0.0, "hole_mass_mₑ": 9.6, "hole_density_of_states_mass_mₑ": 14, "effective_density_of_valence_states_at_300_K_per_cm3": 1.3e+21, "valence_top_at": "near k = (0.93, 0, 0)", "distance_to_the_next_valence_band_eV": 0.0}, "structure": {"cell": {"a": 10.364}, "sites": [["Cs", "8a", 0.0594, 0.0594, 0.0594], ["Ba", "8a", 0.2902, 0.2902, 0.2902], ["C", "12b", 0.4103, 0, 0.25], ["O", "12b", 0.2851, 0, 0.25], ["O", "24c", 0.0283, 0.1065, 0.7672]], "relaxed_in": "r²SCAN", "starting_structure": "a calculated one from the Materials Project"}, "ground_state": {"method": "r²SCAN", "program": "dft", "energy_above_hull_meV_per_atom": 0, "magnetic_order": "none"}, "notes_on_the_results": {"notes": ["Two bands meet at the valence top.", "HSE06 puts the conduction bottom at Γ, so the electrons' masses may differ from these.", "HSE06 puts the valence top at H, so the holes' masses may differ from these."]}, "run_times": {"this_property": ["r²SCAN single point with band energies, 5 runs (32 atoms, 3×3×3 k-mesh): from 14 s (bands at 11 k-points) to 2.5 min (bands at 320 k-points) on 16 vCPUs (AMD EPYC), summing to 7.1 min.", "r²SCAN single point with band energies, 2 runs (32 atoms, 3×3×3 k-mesh): 21 s (bands at 1 k-point) and 25 s (bands at 2 k-points) on 4 vCPUs (AMD EPYC).", "BoltzTraP2, band interpolation and Boltzmann transport (32 atoms, 9 bands, 222 irreducible k-points): 8 s on 4 vCPUs (AMD EPYC).", "Together these used 1.9 vCPU-hours."]}}